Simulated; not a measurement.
{"fragment": "SiH(CH3)3", "formula": "SiC3H10", "covered_by": "acac*, 4 in the cell, or 2.3 a nm²", "abbreviations": {"acac": "acetylacetonate, C5H7O2"}, "face": "Mo(110)", "about": "Part of a network of reactions for the thermal atomic layer deposition of Mo on itself. The slab was cut from the crystal at rev-vdW-DF2's lattice (a = 3.149 Å), and is 6.7 Å thick, with its lowest 50% of atoms held. In rev-vdW-DF2's tests of this slab with Cl, CO and an adatom, a finer k-mesh than the energies' moved an energy of adsorption by up to 0.03 eV (1.5%), a wider cell (where the site was the same) by 0.02 eV (0.8%), and more held layers by 0.02 eV (0.9%), where the percentages are of those energies' mean size. ", "method": "Plane-wave PAW DFT in our DFT code. rev-vdW-DF2 made the structures and vibrations, from starts that learned potentials proposed, and r²SCAN+rVV10, optB88-vdW and RPBE are single points on those structures. optB88-vdW is close kin to rev-vdW-DF2, so their agreement shows little. RPBE has no dispersion, so it binds large fragments too weakly, to the slab and to each other. A star marks what is adsorbed. Energies are electronic, with no zero-point energy unless they say so. PET-MAD ran with D3 dispersion. The slab is Mo100, with its lowest 50 atoms held, in a cell of 1.75 nm² by 27.5 Å, with a dipole correction. Its k-mesh is 2×2 shifted for structures and 3×3 for energies, which are extrapolated from a Gaussian smearing of 0.2 eV. Each energy had a search for lower electronic states. rev-vdW-DF2's also tested for a magnet, and the other methods have spin only where it found one. In a bond or a structure the slab's atoms are marked (s) and the layer's (l), and z is from the slab's highest atom under the layer alone. Atoms count as bonded within 1.22 times the sum of their covalent radii plus 0.1 Å, and hollows of different stacking aren't told apart. Wavenumbers are with the slab held still, so by the reduced mass the stretch of a bond to one of its atoms is too low, by up to about half where that atom is much the lighter. The layer is held still too, so the stretch of a heavy atom's bond to one of its light atoms can be several times too low. The layer's copies are spectators, and whatever the equation names is added to them. Every structure has that same count, which stay whole on the slab but are arranged anew, and its energy is taken against the layer alone, as its own search arranged it, which needn't be the lowest way. What is added can squeeze the spectators into the rest of a small cell, which can cost more than on a wide face at this coverage. Only a metal atom that is added, bare or in a complex, may bond to spectators, and not if one of its ligands is their like. Any other bond to one counts as another species, and so as another step. Whether such a layer would form, or last at a process's temperature, isn't tested here.", "the_layer_alone_in_rev-vdW-DF2": {"copies_by_their_bonds": {"C to 1 Mo (×2); C to 2 Mo; O to 2 Mo (×2)": 3, "C to 2 Mo (×3); O to 2 Mo; O to 3 Mo": 1}}, "known_errors": ["Against 9 binding energies of H, O and small molecules on Ru, Rh and Ir, derived from measurements, the mean absolute error was 0.33 eV (29% of the mean size) in rev-vdW-DF2, 0.49 (43%) in r²SCAN+rVV10, 0.33 (29%) in optB88-vdW and 0.29 (25%) in RPBE. In rev-vdW-DF2, all of them were too strong. RPBE's error is mostly that of NH₃ and two alkanes, which it binds too weakly or not at all. In rev-vdW-DF2, 7 differences between them of over 0.2 eV (0.61 on average) were 25% off, and 100% had the right sign. So rev-vdW-DF2 missed our pass mark (0.2 eV and 25%, with differences under 50% off and 85% right in sign). Trends between faces are barely tested. No measured case had a halogen, a precursor or a large ligand, or was on Mo or a compound.", "That check is of clean faces. Among spectators only two values were checked, water's binding among O on Ru and CO's barrier to burning among O on Rh (with 0.44 of a layer, against the measured 0.5), and the mean absolute error was 0.18 eV (20% of the mean size) in rev-vdW-DF2, 0.33 (37%) in r²SCAN+rVV10, 0.18 (21%) in optB88-vdW and 0.27 (30%) in RPBE. These are too few for a pass.", "A lower arrangement may exist. A fragment that is no step's reactant has seldom had such a start.", "Of 161 random states and tops on covered faces, a search twice as long from another seed found one lower by over 0.1 eV for 29 (18%), by 1.12 eV at most, and only a higher one for 25. It found one for 1 of the 2 that had none.", "In 14 random cases with no spin in the narrower cells, VASP's r²SCAN+rVV10 gave the saddles' heights over their two ends within 0.008 eV of this program's on average (1.0% of their mean size), and 0.04 eV at worst."], "search": "The learned potential PET-MAD relaxed 56 starts, and then 32 changes to the lowest. The starts brought the free molecule down onto the layer or into a hole in it, or took its poses from the clean face, so a lower form may lie behind a barrier. Some were set aside, as it broke up (3 starts). Another learned potential relaxed the lowest again. DFT relaxed 5 of the proposed structures.", "reaction": "SiH(CH3)3(g) → SiH(CH3)3*", "its_energy_eV": {"covered": {"rev-vdW-DF2": -0.44, "r²SCAN+rVV10": -0.47, "optB88-vdW": -0.6, "RPBE": 0.31, "range": "0.91 eV, 200% of their mean size (0.16 eV without RPBE)", "signs": "differ, but only by RPBE's"}, "clean": {"rev-vdW-DF2": -0.42, "r²SCAN+rVV10": -0.55, "optB88-vdW": -0.48, "RPBE": 0.44}}, "rise_from_the_clean_face_eV": {"rev-vdW-DF2": -0.02, "r²SCAN+rVV10": 0.08, "optB88-vdW": -0.11, "RPBE": -0.13, "range": "0.21 eV, of values near zero (0.19 eV without RPBE)", "signs": "differ"}, "in_rev-vdW-DF2": {"bonded": "it lies clear of the slab", "bonded_on_the_clean_face": "no bond to the slab", "bonds_to_the_slab_Å": "none, and the nearest contact is 3.55 Å", "own_bonds_Å": {"C1–Si5": 1.88, "Si5–H6": 1.5, "Si5–C7": 1.88, "Si5–C11": 1.88}, "bader_charge_e": -0.01, "bader_charges_e": {"C1": -0.7, "Si5": 2.75, "C7": -0.7, "C11": -0.7}, "work_function_eV": {"the_layer_alone": 3.74, "with_it": 3.66}, "wavenumbers_cm-1": "31 39 43 62 63 79 172 176 191 209 218 241 599 607 611 667 691 695 826 829 842 878 889 1235 1236 1246 1401 1404 1406 1413 1416 1423 2079 2933 2938 2939 3005 3007 3009 3011 3022 3025", "to_the_nearest_spectators_Å": ["H9–H(l) 2.29", "H13–H(l) 2.32", "H3–H(l) 2.37"], "structure_Å": "C1 0.00 0.00 5.28; H2 -0.24 0.23 6.33; H3 -0.88 0.25 4.68; H4 0.16 -1.09 5.21; Si5 1.52 0.97 4.75; H6 1.85 0.63 3.32; C7 2.97 0.50 5.86; H8 2.69 0.64 6.91; H9 3.85 1.13 5.65; H10 3.26 -0.55 5.72; C11 1.19 2.81 4.86; H12 0.87 3.09 5.88; H13 0.40 3.13 4.16; H14 2.10 3.39 4.62; H(l) 5.35 0.56 4.02; H(l) -1.50 2.32 3.09; H(l) -1.88 -1.35 3.26"}, "notes": ["Some of the clean face's values are from a cell of another width."], "doubts": ["Some of these results are doubtful; see the notes after them."], "notes_on_the_results": {"doubts": ["In rev-vdW-DF2 2 of 5 starts of SiH(CH3)3* on the clean face didn't stay as they were. The lowest of those became Si(CH3)3* + H*, 1.54 eV below the given state, which may be short-lived.", "On PET-MAD 35 of 112 starts of SiH(CH3)3* on the clean face broke up, so it may split as it lands. Its state is only the lowest that stayed whole."]}, "run_times": ["a search for a fragment's layers with the learned potential PET-MAD (212 atoms): 4,289 s on 16 vCPUs (AMD EPYC).", "anneals by molecular dynamics, and relaxations with a learned potential, and not DFT (156 atoms): 136 s on one shared H100.", "relaxations with a learned potential, and not DFT, 2 runs (156 to 170 atoms): 1 to 3 s each on one shared H100.", "rev-vdW-DF2 relaxation of a slab in our DFT code, 9 runs (156 to 170 atoms): 498 to 2,296 s each on 16 vCPUs (AMD EPYC, Intel Xeon).", "a run of our DFT code that needed more memory, 2 runs (156 to 170 atoms): 238 to 304 s each on 16 vCPUs (AMD EPYC).", "rev-vdW-DF2 single point on a slab in our DFT code, with a search for lower electronic states, 2 runs (156 to 170 atoms): 310 to 485 s each on 32 vCPUs (AMD EPYC).", "a search for a fragment's poses with the learned potential PET-MAD (114 atoms): 666 s on 16 vCPUs (AMD EPYC).", "a search for a fragment's poses among spectators with the learned potential PET-MAD (170 atoms): 925 s on 16 vCPUs (AMD EPYC).", "r²SCAN+rVV10 single point on a slab in our DFT code, with a search for lower electronic states, 2 runs (156 to 170 atoms): 358 to 510 s each on 16 vCPUs (AMD EPYC).", "optB88-vdW single point on a slab in our DFT code, with a search for lower electronic states, 2 runs (156 to 170 atoms): 127 to 144 s each on 16 vCPUs (AMD EPYC).", "RPBE single point on a slab in our DFT code, with a search for lower electronic states, 2 runs (156 to 170 atoms): 172 to 227 s each on 16 vCPUs (AMD EPYC, Intel Xeon).", "rev-vdW-DF2 single point on a slab in our DFT code, with a search for lower electronic states (156 atoms): 88 s on 16 vCPUs (AMD EPYC).", "rev-vdW-DF2 force constants of an adsorbate by finite differences in our DFT code, 3 runs (170 atoms): 1,113 to 4,903 s each on 16 vCPUs (AMD EPYC, Intel Xeon)."]}